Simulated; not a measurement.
{"material": "amorphous Si₈₆B₁₄ oxide", "nominal_atomic_percent": {"B": 4.78, "O": 65.87, "Si": 29.35}, "how_its_cells_were_made": "The learned potential PET-MAD-S 1.6 cooled 6 melts of about 99 atoms (starting temperature 4400 to 4500 K) at 120 K/ps, with its pressure corrected to DFT's, to 45% of their starting temperature, and then to 300 K in a few ps. VASP, in r²SCAN+rVV10 without spin, then relaxed each glass's atoms and volume at 0 K. Springs kept the hot anions from pairing. So fast a quench leaves more disorder than a real glass has, and the composition may really crystallise or unmix.", "cell": "Number 2 of 6. One cell's values scatter about the glass's.", "atoms_in_the_cell": {"B": 6, "O": 67, "Si": 29}, "structure": {"method": "A learned potential's quench, last relaxed in r²SCAN+rVV10 by our DFT code.", "cubic_cell_side_angstrom": 11.346, "positions_angstrom": {"B": [[2.0, 3.03, 7.27], [6.72, 1.98, 0.31], [7.48, 7.01, 10.33], [10.32, 0.7, 1.67], [1.63, 9.39, 2.27], [1.68, 2.93, 3.0]], "O": [[0.78, 6.1, 1.49], [1.56, 8.08, 9.06], [0.57, 10.27, 10.24], [4.64, 11.24, 3.91], [5.81, 0.95, 8.38], [7.08, 10.61, 2.94], [7.55, 5.64, 10.29], [2.56, 8.88, 1.39], [6.68, 1.29, 4.46], [3.91, 6.77, 2.17], [10.14, 6.81, 2.96], [2.01, 10.46, 3.07], [10.02, 1.86, 2.33], [5.5, 10.11, 10.08], [1.38, 3.53, 1.82], [10.09, 3.51, 9.08], [3.91, 8.84, 3.64], [2.3, 3.55, 6.05], [5.06, 5.11, 10.46], [7.1, 3.79, 4.31], [7.41, 10.02, 0.44], [2.77, 10.56, 5.56], [10.44, 1.45, 7.48], [2.87, 5.74, 9.03], [2.95, 2.78, 3.49], [1.21, 10.32, 7.73], [10.22, 0.98, 10.08], [8.53, 7.78, 9.88], [0.7, 2.48, 3.82], [3.64, 0.51, 9.72], [7.99, 5.35, 2.45], [0.21, 5.89, 8.77], [7.04, 2.58, 6.65], [6.4, 7.68, 10.83], [5.12, 9.03, 1.21], [8.59, 5.96, 4.9], [0.49, 4.29, 10.8], [3.37, 3.2, 9.85], [6.92, 3.33, 0.12], [3.48, 5.12, 4.32], [8.79, 8.57, 5.4], [6.4, 3.6, 8.91], [8.99, 11.12, 6.04], [0.46, 8.7, 2.42], [8.78, 6.96, 7.45], [1.12, 3.65, 8.12], [2.6, 1.89, 7.74], [10.77, 6.74, 5.88], [8.19, 1.71, 8.85], [6.63, 10.18, 5.48], [7.44, 1.29, 1.24], [10.45, 8.88, 8.47], [5.88, 6.22, 3.94], [4.8, 3.0, 5.36], [1.85, 6.72, 6.77], [1.36, 1.51, 10.15], [10.12, 4.22, 3.54], [5.77, 1.3, 10.94], [0.84, 8.87, 5.56], [5.32, 4.49, 2.41], [2.8, 5.1, 0.25], [1.24, 6.79, 4.04], [0.23, 0.09, 5.56], [7.97, 9.4, 7.75], [9.42, 11.02, 1.68], [0.14, 0.56, 0.96], [9.82, 1.99, 4.98]], "Si": [[1.33, 4.76, 0.77], [0.6, 9.37, 8.9], [9.2, 7.07, 5.89], [2.74, 1.79, 9.36], [6.37, 2.67, 5.2], [7.81, 11.09, 1.58], [10.21, 0.82, 6.02], [10.45, 2.65, 3.65], [6.5, 4.4, 10.31], [0.36, 7.1, 2.69], [0.9, 7.26, 5.56], [4.5, 5.71, 3.21], [3.32, 10.32, 4.06], [3.52, 4.78, 10.19], [6.66, 4.93, 3.26], [9.25, 5.57, 3.46], [0.27, 0.45, 10.7], [0.13, 4.33, 9.21], [8.95, 8.27, 8.42], [1.64, 6.6, 8.4], [1.26, 10.32, 6.11], [6.23, 11.12, 4.21], [8.06, 9.82, 6.16], [9.76, 1.93, 8.86], [3.39, 3.58, 4.84], [6.11, 9.21, 11.29], [6.82, 2.22, 8.19], [3.94, 8.37, 2.07], [5.23, 0.33, 9.77]]}}, "density": {"method": "The volume that VASP's r²SCAN+rVV10 gave after the learned potential's quench.", "known_error": "It was 4% from the measured density (root mean square) in 45 oxide glasses and dense films.", "g_per_cm3": 2.22}, "thermal_conductivity": {"method": "Calculated by the harmonic theory of Allen and Feldman, in r²SCAN+rVV10 without spin, by our plane-wave PAW DFT code. That relaxed the cell's atoms again at its volume, to 0.003 eV/Å, and found its force constants by perturbation theory, at 500 eV and Γ. They were interpolated to 4×4×4 wavevectors, with the long-ranged forces of the Born charges. A mode's diffusivity sums its couplings to the others by the heat flux, and we gave that sum's delta function a Gaussian's standard deviation of 1.6 meV, which is four spacings of the lower half of the modes. The modes have Bose–Einstein statistics, and the structure is frozen at every temperature. Anharmonicity, the long free paths of sound waves, any electrons' heat and a film's interfaces are left out.", "known_error": "It usually reads low, and it failed its check on films. For about 55 bulk oxide glasses at room temperature, it gave a median 0.8 of the measured value, and 0.65 to 1.1 for eight in ten. About a quarter of those were measured as diffusivities, which we multiplied by our own heat capacities. For 19 oxide and nitride films the median was 0.8 too, but that range was 0.5 to 1.6, and it predicted the changes between one laboratory's films no better than assuming none. In–Zn and In–Ga–Zn oxides read 0.45 to 0.75, and no oxide of Hf or Zr could be checked. Other temperatures are nearly unchecked, and the cold values can be much lower still, as Si₃N₄'s was at 100 K.", "at_300_k_w_per_m_k": 0.898, "along_x_y_and_z_at_300_k_w_per_m_k": [0.876, 0.991, 0.828], "by_temperature_w_per_m_k": {"100 K": 0.456, "150 K": 0.627, "200 K": 0.746, "250 K": 0.833, "300 K": 0.898, "400 K": 0.99, "500 K": 1.05, "600 K": 1.09}}, "dielectric_response": {"method": "Perturbation theory in r²SCAN+rVV10 by our DFT code, on a shifted 2×2×2 mesh, with the ions' part from the harmonic modes at Γ. One soft mode can dominate that part in a cell.", "known_error": "These weren't themselves checked against measurements. In 356 oxide cells both constants were a median 2% above those of a method in VASP, whose static constant erred by about 25% against measured oxides. That one was 1.6 to 1.8 times too high for five of nine films with much La or Zr, and only 0.4 to 0.6 of the four highest measured constants, those of Nb₂O₅, SrTa₂O₆, LaLuO₃ and a bismuth borate.", "electronic_dielectric_constant": 2.16, "static_dielectric_constant": 3.75, "mean_born_charges_e": {"B": 2.22, "O": -1.59, "Si": 3.21}}, "run_times": ["r²SCAN+rVV10 relaxation, perturbation theory with a field and Allen–Feldman sums in our DFT code (102 atoms): 365 s on 16 vCPUs (AMD EPYC)."]}